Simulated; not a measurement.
{"formula": "C10H11FeN4O3S", "space_group": "P-1", "property": "band gap", "method": {"name": "HSE06, without phonons or spin–orbit coupling", "program": "dft", "known_error": "In our tests on 44 magnetic insulators of 3d metals, HSE06 missed the measured gap, mostly an edge of absorption, by 0.7 eV on average, and was usually too wide."}, "notes": ["Excitations within a partly filled d shell can absorb light far below this gap.", "Coordinates of k are in the reciprocal axes of the conventional cell.", "The remaining notes are on the crystal's structure and ground state.", "r²SCAN+rVV10 can choose the wrong magnetic order, or give one to a crystal that really has none."], "structure": {"cell": {"a": 8.527, "b": 8.871, "c": 8.923, "alpha": 73.02, "beta": 73.62, "gamma": 86.79}, "sites": [["Fe", "2i", 0.1341, 0.1582, 0.2914], ["C", "2i", 0.0167, 0.774, 0.1478], ["C", "2i", 0.0558, 0.6753, 0.0481], ["C", "2i", 0.0963, 0.1041, 0.6655], ["C", "2i", 0.1177, 0.9028, 0.1271], ["C", "2i", 0.2012, 0.7086, 0.9238], ["C", "2i", 0.2629, 0.936, 0.0012], ["C", "2i", 0.3023, 0.8375, 0.9008], ["C", "2i", 0.3715, 0.5079, 0.3065], ["C", "2i", 0.4352, 0.7639, 0.3545], ["C", "2i", 0.4927, 0.6094, 0.3273], ["O", "2i", 0.0632, 0.6062, 0.6052], ["O", "2i", 0.3736, 0.3426, 0.024], ["O", "2i", 0.3676, 0.4336, 0.6749], ["N", "2i", -0.0004, 0.7138, 0.6453], ["N", "2i", 0.0447, 0.9765, 0.2464], ["N", "2i", 0.1154, 0.2264, 0.7213], ["N", "2i", 0.2878, 0.2441, 0.1276], ["H", "2i", 0.0257, 0.4223, 0.9319], ["H", "2i", 0.2166, 0.3015, 0.6814], ["H", "2i", 0.238, 0.6345, 0.8429], ["H", "2i", 0.2541, 0.5051, 0.3971], ["H", "2i", 0.3423, 0.035, 0.9821], ["H", "2i", 0.36, 0.7393, 0.4812], ["H", "2i", 0.3507, 0.561, 0.1867], ["H", "2i", 0.4141, 0.8612, 0.8013], ["H", "2i", 0.3559, 0.8197, 0.2783], ["H", "2i", 0.416, 0.3892, 0.3145], ["H", "2i", 0.4636, 0.1574, 0.6625], ["S", "2i", 0.2411, 0.0598, 0.5063]], "relaxed_in": "r²SCAN+rVV10", "starting_structure": "a measured one from the Crystallography Open Database"}, "values": {"band_gap_eV": 3.39, "gap_type": "direct", "valence_top_at": "zone-boundary point k = (0.5, 0, 0)", "conduction_bottom_at": "zone-boundary point k = (0.5, 0, 0)", "least_direct_gap_eV": 3.39}, "ground_state": {"method": "r²SCAN+rVV10", "program": "dft", "energy_above_hull_meV_per_atom": 310, "band_gap_eV": 2.08, "magnetic_order": "antiferromagnetic"}, "notes_on_the_results": {"notes": ["The remaining notes are on the crystal's structure and ground state.", "Its volume ends 7% smaller than in the measured structure from which it began. The calculation leaves out thermal and zero-point expansion."]}, "run_times": {"this_property": ["HSE06 single point with band energies (60 atoms, 12 k-points, bands at 6 k-points, spin-polarised): 57 s on 32 vCPUs (AMD EPYC)."]}}